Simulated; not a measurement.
{"reaction": "[Cu(H₂O)₄]⁺ + C₇H₅O₂⁻ ⇌ [Cu(C₇H₅O₂)(H₂O)] + 3 H₂O", "what": "Binding of C₇H₅O₂⁻, to give Cu(I) with 1 × benzoate, at a net charge of 0", "ligand": {"name": "benzoate", "as_a_neutral_molecule": "C₇H₆O₂", "SMILES_without_its_movable_protons,_and_with_its_donors_numbered": "[O-:1]C(c1ccccc1)=[O:2]"}, "about": "An equilibrium in water at 25 °C and infinite dilution, of the sort that decides what wet etches, cleans and polishes dissolve and keep in solution. A complex here has one central atom, and is given in its lowest form found, with whatever number of bound waters that has. Ions and ligands are crossed to fill series, so many of these species would really precipitate, polymerise or react further, or form too slowly to be seen, and none of that is considered.", "series": ["Binding of C₇H₅O₂⁻, to give M(I) with 1 × benzoate, at a net charge of 0", "Binding of L, with a charge of −1, to give Cu(I) with 1 × L, at a net charge of 0", "Binding of C₇H₅O₂⁻, to give Cu(I) with n × benzoate, at a net charge of +1 − n"], "method": {"solvent": "There are two models of the water, both inside a continuum. The fuller one gives each solute 12 explicit outer waters, beyond any that are bound to its centre. The other has no outer waters. The continuum has no hydrogen bonds, and hydrates small or highly charged ions too weakly, so without outer waters a reaction that neutralises charge is often too favourable by many powers of ten.", "structures": "The learned potential OrbMol-v2, with a cheap continuum and corrections from DFT, searched the number of bound waters, the donors, the protons' places, the shape and the conformation. The lowest forms were then relaxed in B3LYP-D4 by PySCF, in C-PCM water with SMD's radii, with def2-SVP on H to F, def2-TZVP on heavier atoms (less the main groups' f functions), and diffuse functions on N, chalcogens and halogens. They were ranked by their free energy in ωB97M-V, the main method, less 8 kJ/mol for each bound water, which is our estimate of its gain from outer waters. The lowest was given outer waters, as were any close second and any likely form with one or two more bound waters, which may last only among outer ones. The lowest of those was then taken, by that method and the potential's vibrations, or by DFT's own where those were in doubt. It's used in every method. The model with no outer waters uses the form from which that cluster was begun, which needn't be its own lowest. Except under its clusters, a species is described below as it is with no outer waters.", "outer_waters": "The learned potential searched about 250 arrangements of the outer waters on that form, and B3LYP-D4 relaxed the whole of the likeliest cluster in which the solute keeps its protons and ligands. Its vibrations are from one-sided differences of DFT's forces, less the potential's estimate of their anharmonic error. A solute X has the chemical potential of X(H₂O)₁₂, less that of (H₂O)₁₂ at a twelfth of the liquid's concentration. One minimum so stands for the liquid's many arrangements. Bound waters may come off as it relaxes, which leaves more than 12 outer ones, and those further ones are subtracted at water's own chemical potential. The solute's conformation isn't searched again among the waters, so it may keep an inner hydrogen bond that they would really open. A free ligand, or an ion with only water's ligands, usually has the mean of two or three independent searches. Any CCSD(T) value with outer waters is ωB97M-V's, plus what CCSD(T) changes in the reaction without them, in which each proton is for this counted as H₃O⁺ less H₂O. There is none if a species has another form among the waters.", "free_energies": "All methods share the terms for nuclear motion: a rigid rotor with B3LYP-D4's unscaled harmonic vibrations, from differences of its forces, with Grimme's free-rotor entropy for modes under about 100 cm⁻¹. Small imaginary wavenumbers, which waters' nearly free turns often give, count as real. The terms include the spin's multiplicity and the symmetry number, which for a complex and its clusters is that of its donors on the nearest ideal polyhedron, halved if it's chiral and its ligand isn't. A linear complex has the whole molecule's, if that is larger. Other forms, conformers and orbital degeneracy aren't counted. Solutes are at 1 mol/L, and water is the pure liquid.", "energies": "Final energies are single points by PySCF, in the def2-TZVPD basis with density fitting, in SMD's continuum of water at 25 °C, with SMD18's radii for Br and I and at least 2 Å for each metal. Elements past Kr have def2's scalar-relativistic core potentials, and there is no other relativity, no spin–orbit coupling and no counterpoise correction. The second continuum is C-PCM, with 1.2 times the van der Waals radii (1.32 Å for H, and at least 2.4 Å for metals) and no surface tensions. The values in a vacuum are on the same structures. There most ions with two or more negative charges don't bind their last electrons, which only the basis holds in. CCSD(T) is a composite estimate of its basis limit in a vacuum, with ωB97M-V's solvation energy added: Hartree–Fock in quadruple zeta, MP2's correlation extrapolated from triple and quadruple zeta (both by PySCF), and Psi4's DLPNO-CCSD(T) less its local MP2 in triple zeta, with its normal cut-offs, but for a tight one on pairs and looser ones on triples. The bases are jun-cc-pV(n+d)Z for H, B to F and Al to Cl, cc-pwCVnZ for the d block, and aug-cc-pwCVnZ less its highest diffuse shell for the heavier p block, with core potentials from Cu on. The d block's outer cores and the heavier p block's d shells are correlated, and other cores are frozen. On 14 small reactions of ours, the local approximation was 0.014 eV (0.6% of their mean size) from canonical CCSD(T) on average, and at most 0.04 eV (3%), and bound every complex a little too weakly.", "water": "With outer waters, a water molecule's chemical potential is the step from (H₂O)₁₂ to (H₂O)₁₃, by the means of about 16 searches of each. Without them, it's that of one molecule in the continuum, at 55.34 mol/L.", "properties": "Charges, spins and Wiberg's bond orders are of ωB97M-V's orbitals in SMD, in intrinsic atomic orbitals that are built on the free atoms' Hartree–Fock orbitals. The frontier levels are that calculation's too, where the lowest empty one is often a diffuse state, and the dipole is about the centre of mass.", "tests": "Of 464 species that were searched again with twice the starts, 13 came out over 14 kJ/mol lower with outer waters, which is 2.5 powers of ten in a constant, and 13 as much higher. The largest fall was 25 kJ/mol. Of 925 searches of outer waters on ions that had several, 1 ended over 25 kJ/mol above their middle one, or the lower of two. Such a stray is left out, but wouldn't be noticed in a complex with a ligand, which nearly always has only one. In 189 reactions with no outer waters, ωB97M-V/def2-QZVPPD was 2.9 kJ/mol from the main method on average (4.2% of their free energies' mean size). In 189 reactions with no outer waters, ωB97M-V by Psi4 was 0.9 kJ/mol from the main method on average (1.3% of their free energies' mean size).", "runs": "The runs below include those on rival forms, whose warnings needn't apply to the forms that are used."}, "results": [{"model": "with 12 outer waters", "equation": "[Cu(H₂O)₄]⁺ + C₇H₅O₂⁻ ⇌ [Cu(C₇H₅O₂)(H₂O)] + 3 H₂O", "known_error": "Against 553 binding constants that were measured, or follow from measured constants, ωB97M-V's values with 12 outer waters were 2.5 powers of ten off on average (50% of their mean size), with a mean error of +1.8. The other methods' average misses were: PBE0-D3(BJ) 3.3, r²SCAN-D4 2.9, CCSD(T) 2.5 (on 131). Between like-charged cases that differ only in the ion or the ligand, the 2741 changes were off by 67% of their measured mean size, and 92% of the 1754 of a power of ten or more had the right sign. Within one oxidation state, the 2708 changes were off by 67% of their measured mean size, and 92% of the 1736 of a power of ten or more had the right sign. The check of ωB97M-V, whose marks were 2 powers of ten, 50% and 85%, was missed. For the 270 with a ligand that we class, like this one, as binding by one donor, the mean error was +0.3, with a standard deviation of 1.9. For the 47 with this case's charges, the mean error was +0.0, with a standard deviation of 2.1. For the 5 with this ion, the mean error was −1.1, with a standard deviation of 1.3. For the 5 with this ligand, the mean error was +3.1, with a standard deviation of 1.0.", "scatter": "Independent searches of one solute's outer waters scatter by about 6 kJ/mol, which here is a standard deviation of about 1.4 in the value.", "log₁₀ K of binding": {"ωB97M-V": 1.2, "PBE0-D3(BJ)": 2.5, "r²SCAN-D4": 2.6}, "agreement": "The 3 methods agree in sign, and span 1.4, or 117% of ωB97M-V's value. They share the structures and the model of the water, whose errors aren't in that spread."}, {"model": "with no outer waters", "equation": "[Cu(H₂O)₄]⁺ + C₇H₅O₂⁻ ⇌ [Cu(C₇H₅O₂)(H₂O)₂] + 2 H₂O", "known_error": "Against 553 binding constants that were measured, or follow from measured constants, ωB97M-V's values with no outer waters were 9.3 powers of ten off on average (185% of their mean size), with a mean error of +9.3. The other methods' average misses were: PBE0-D3(BJ) 10.0, r²SCAN-D4 10.1, LC-ωPBE-D3(BJ) 10.4, CCSD(T) 9.1 (on 188). Between like-charged cases that differ only in the ion or the ligand, the 2741 changes were off by 121% of their measured mean size, and 93% of the 1754 of a power of ten or more had the right sign. Within one oxidation state, the 2708 changes were off by 120% of their measured mean size, and 93% of the 1736 of a power of ten or more had the right sign. The check of ωB97M-V, whose marks were 2 powers of ten, 50% and 85%, was missed. For the 270 with a ligand that we class, like this one, as binding by one donor, the mean error was +6.9, with a standard deviation of 5.1. For the 47 with this case's charges, the mean error was +7.4, with a standard deviation of 4.2. For the 5 with this ion, the mean error was +1.9, with a standard deviation of 2.8. For the 5 with this ligand, the mean error was +6.7, with a standard deviation of 2.5.", "log₁₀ K of binding": {"ωB97M-V": 6.2, "PBE0-D3(BJ)": 7.1, "r²SCAN-D4": 8.4, "LC-ωPBE-D3(BJ)": 7.0, "CCSD(T)": 8.5}, "agreement": "The 5 methods agree in sign, and span 2.3, or 37% of ωB97M-V's value. They share the structures and the model of the water, whose errors aren't in that spread.", "in_another_continuum": {"ωB97M-V in C-PCM": 8.6}}], "free_energy's_parts_kJ_per_mol": {"ωB97M-V energy in a vacuum": -451.1, "ωB97M-V SMD solvation": 414.1, "B3LYP-D4 nuclear motion, with spin and symmetry": 1.5, "total with no outer waters": -35.5, "ωB97M-V change to the model with outer waters": 28.9, "total with 12 outer waters": -6.6}, "species": [{"species": "[Cu(H₂O)₄]⁺", "spin": "singlet", "coordination_number": 4, "shape": "tetrahedral", "bonds_to_the_centre": [{"donor": "H₂O", "B3LYP-D4_lengths_Å": [2.13, 2.135, 2.158, 2.171], "ωB97M-V_bond_orders": [0.12, 0.11, 0.1, 0.1]}], "ωB97M-V_charges_e": {"Cu": 0.76, "H₂O, on average": 0.06}, "most_positive_proton": {"on": "O", "ωB97M-V_charge_e": 0.43, "B3LYP-D4_bond_length_Å": 0.97}, "ωB97M-V_levels_eV": {"highest filled": -8.526, "lowest empty": 0.333}, "ωB97M-V_dipole_D": 4.19, "ωB97M-V_SMD_solvation_energy_kJ_per_mol": -285.2, "CCSD_T1_diagnostic": 0.0129, "B3LYP-D4_zero_point_energy_kJ_per_mol": 247.7, "B3LYP-D4_symmetric_stretch_of_the_bonds_to_the_centre_cm⁻¹": 277, "symmetry_number": 12, "searched": {"relaxations by the learned potential": 264, "constitutions ranked by DFT": 9, "forms that DFT began to relax": 6}, "other_forms": [{"form": "[Cu(H₂O)₃]⁺", "spin": "singlet", "shape": "T-shaped", "donors": {"H₂O": 3}, "free_energy_above_it_with_no_outer_waters_kJ_per_mol": {"ωB97M-V": -3.2, "PBE0-D3(BJ)": -3.8, "r²SCAN-D4": -4.4, "LC-ωPBE-D3(BJ)": -6.5}}, {"form": "[Cu(H₂O)₂]⁺", "spin": "singlet", "shape": "linear", "donors": {"H₂O": 2}, "free_energy_above_it_with_no_outer_waters_kJ_per_mol": {"ωB97M-V": -0.9, "PBE0-D3(BJ)": -2.3, "r²SCAN-D4": 0.8, "LC-ωPBE-D3(BJ)": -6.2}}], "forms_compared_with_outer_waters": {"about": "Each is from its own search, and as DFT left it. Their free energies are by ωB97M-V and the learned potential's vibrations, and are unsure by about 10 kJ/mol. ", "forms": [{"form": "[Cu(H₂O)₄]⁺", "spin": "singlet", "shape": "tetrahedral", "donors": {"H₂O": 4}, "free_energy_kJ_per_mol": 0}, {"form": "[Cu(H₂O)₃]⁺", "spin": "singlet", "shape": "trigonal planar", "donors": {"H₂O": 3}, "free_energy_kJ_per_mol": 6}]}, "its_clusters_with_outer_waters": [{"hydrogen_bonds_given_to_the_outer_waters": 8, "hydrogen_bonds_taken_from_them": 4, "ωB97M-V_charge_on_them_e": 0.31, "B3LYP-D4_bonds_to_the_centre_Å": {"H₂O": [2.062, 2.175, 2.176, 2.201]}, "ωB97M-V_chemical_potential_less_that_with_no_outer_waters_kJ_per_mol": -1.8}, {"hydrogen_bonds_given_to_the_outer_waters": 8, "hydrogen_bonds_taken_from_them": 4, "ωB97M-V_charge_on_them_e": 0.32, "B3LYP-D4_bonds_to_the_centre_Å": {"H₂O": [2.064, 2.183, 2.183, 2.208]}, "ωB97M-V_chemical_potential_less_that_with_no_outer_waters_kJ_per_mol": -3.8}]}, {"species": "C₇H₅O₂⁻", "spin": "singlet", "ωB97M-V_most_negative_donor's_charge_e": -0.78, "ωB97M-V_levels_eV": {"highest filled": -9.283, "lowest empty": 1.095}, "ωB97M-V_dipole_D": 13.44, "ωB97M-V_SMD_solvation_energy_kJ_per_mol": -278.7, "CCSD_T1_diagnostic": 0.0145, "B3LYP-D4_zero_point_energy_kJ_per_mol": 269.1, "symmetry_number": 2, "searched": {"relaxations by the learned potential": 132, "constitutions ranked by DFT": 1, "forms that DFT began to relax": 1}, "its_clusters_with_outer_waters": [{"hydrogen_bonds_given_to_the_outer_waters": 0, "hydrogen_bonds_taken_from_them": 4, "ωB97M-V_charge_on_them_e": -0.29, "ωB97M-V_chemical_potential_less_that_with_no_outer_waters_kJ_per_mol": -3.8}, {"hydrogen_bonds_given_to_the_outer_waters": 0, "hydrogen_bonds_taken_from_them": 4, "ωB97M-V_charge_on_them_e": -0.3, "ωB97M-V_chemical_potential_less_that_with_no_outer_waters_kJ_per_mol": -1.5}, {"hydrogen_bonds_given_to_the_outer_waters": 0, "hydrogen_bonds_taken_from_them": 4, "ωB97M-V_charge_on_them_e": -0.3, "ωB97M-V_chemical_potential_less_that_with_no_outer_waters_kJ_per_mol": -3.3}]}, {"species": "[Cu(C₇H₅O₂)(H₂O)₂]", "spin": "singlet", "coordination_number": 3, "shape": "T-shaped", "opposite_each_other": ["H₂O and carboxyl O of C₇H₅O₂"], "bonds_to_the_centre": [{"donor": "carboxyl O of C₇H₅O₂", "B3LYP-D4_lengths_Å": [1.909], "ωB97M-V_bond_orders": [0.23]}, {"donor": "H₂O", "B3LYP-D4_lengths_Å": [1.966, 2.38], "ωB97M-V_bond_orders": [0.17, 0.05]}], "ωB97M-V_charges_e": {"Cu": 0.73, "C₇H₅O₂": -0.77, "H₂O, on average": 0.02}, "most_positive_proton": {"on": "O", "ωB97M-V_charge_e": 0.442, "B3LYP-D4_bond_length_Å": 0.972}, "ωB97M-V_levels_eV": {"highest filled": -8.64, "lowest empty": 0.585}, "ωB97M-V_dipole_D": 8.37, "ωB97M-V_SMD_solvation_energy_kJ_per_mol": -88.3, "CCSD_T1_diagnostic": 0.0164, "B3LYP-D4_zero_point_energy_kJ_per_mol": 401.0, "symmetry_number": 1, "searched": {"relaxations by the learned potential": 176, "constitutions ranked by DFT": 12, "forms that DFT began to relax": 9}, "other_forms": [{"form": "[Cu(C₇H₅O₂)(H₂O)₃]", "spin": "singlet", "shape": "seesaw", "donors": {"carboxyl O of C₇H₅O₂": 1, "H₂O": 3}, "free_energy_above_it_with_no_outer_waters_kJ_per_mol": {"ωB97M-V": 7.2, "PBE0-D3(BJ)": 8.5, "r²SCAN-D4": 4.8, "LC-ωPBE-D3(BJ)": 10.1}}, {"form": "[Cu(C₇H₅O₂)(H₂O)]", "spin": "singlet", "shape": "linear", "donors": {"carboxyl O of C₇H₅O₂": 1, "H₂O": 1}, "free_energy_above_it_with_no_outer_waters_kJ_per_mol": {"ωB97M-V": -4.8, "PBE0-D3(BJ)": -3.6, "r²SCAN-D4": 0.5, "LC-ωPBE-D3(BJ)": -7.3}}], "B3LYP-D4_harmonic_wavenumbers_cm⁻¹": "24 36 51 57 79 100 127 138 146 180 201 299 314 383 410 411 444 459 460 589 601 629 690 704 727 813 841 868 886 975 1012 1015 1040 1041 1088 1154 1156 1178 1313 1369 1406 1469 1516 1561 1580 1594 1639 1653 3179 3188 3198 3211 3215 3248 3746 3809 3815", "B3LYP-D4_atoms_Å": "Cu 0.000 0.000 0.000; O 1.220 2.851 0.515; C 0.176 2.599 1.164; C -0.374 3.633 2.108; C 0.283 4.866 2.257; C -0.219 5.832 3.132; C -1.383 5.575 3.866; C -2.043 4.349 3.722; C -1.541 3.383 2.848; O -0.478 1.499 1.082; H 1.190 5.064 1.684; H 0.298 6.788 3.241; H -1.776 6.331 4.551; H -2.952 4.145 4.294; H -2.056 2.427 2.735; O 1.965 0.820 -1.064; O -0.011 -1.737 -0.920; H 0.856 -2.014 -1.261; H 2.747 0.388 -0.687; H -0.348 -2.495 -0.414; H 1.812 1.626 -0.502", "forms_compared_with_outer_waters": {"about": "Each is from its own search, and as DFT left it. Their free energies are by ωB97M-V and the learned potential's vibrations, and are unsure by about 10 kJ/mol. ", "forms": [{"form": "[Cu(C₇H₅O₂)(H₂O)]", "spin": "singlet", "shape": "linear", "donors": {"carboxyl O of C₇H₅O₂": 1, "H₂O": 1}, "free_energy_kJ_per_mol": 0}, {"form": "[Cu(C₇H₅O₂)(H₂O)₃]", "spin": "singlet", "shape": "tetrahedral", "donors": {"carboxyl O of C₇H₅O₂": 1, "H₂O": 3}, "free_energy_kJ_per_mol": 4}]}, "its_clusters_with_outer_waters": [{"its_form_in_this_cluster": {"form": "[Cu(C₇H₅O₂)(H₂O)]", "spin": "singlet", "shape": "linear", "donors": {"carboxyl O of C₇H₅O₂": 1, "H₂O": 1}}, "hydrogen_bonds_given_to_the_outer_waters": 2, "hydrogen_bonds_taken_from_them": 4, "ωB97M-V_charge_on_them_e": 0.01, "B3LYP-D4_bonds_to_the_centre_Å": {"carboxyl O of C₇H₅O₂": [1.878], "H₂O": [1.893]}, "ωB97M-V_chemical_potential_less_that_with_no_outer_waters_kJ_per_mol": 5.1}], "the_first_cluster's_B3LYP-D4_atoms_Å": "Cu 0.000 0.000 0.000; O 1.518 2.240 1.343; C 0.340 2.553 1.051; C -0.165 3.932 1.343; C 0.688 4.876 1.937; C 0.229 6.166 2.210; C -1.087 6.522 1.892; C -1.943 5.586 1.300; C -1.485 4.296 1.027; O -0.488 1.746 0.487; H 1.713 4.594 2.183; H 0.898 6.895 2.672; H -1.446 7.532 2.105; H -2.970 5.862 1.052; H -2.151 3.564 0.568; O 2.971 1.612 -0.995; O 0.467 -1.758 -0.526; H 0.798 -1.816 -1.468; H 3.325 0.696 -1.067; H -0.178 -2.503 -0.332; H 2.520 1.682 -0.129; O 0.507 -4.134 2.415; H 1.247 -3.540 2.151; H 0.891 -5.039 2.441; O -1.100 2.457 -2.262; H -0.288 2.026 -2.611; H -1.027 2.332 -1.297; O -1.104 -3.702 0.282; H -0.552 -3.955 1.072; H -1.121 -4.488 -0.284; O 3.418 1.638 -4.865; H 3.141 1.367 -5.754; H 2.615 1.520 -4.299; O 5.441 0.119 -3.788; H 4.729 0.646 -4.232; H 5.715 -0.538 -4.446; O 2.410 -2.352 1.402; H 2.433 -1.499 1.906; H 1.806 -2.161 0.650; O 4.834 -2.597 0.172; H 3.972 -2.578 0.662; H 4.946 -3.518 -0.109; O 2.394 0.031 2.745; H 3.274 0.310 3.040; H 2.064 0.780 2.194; O 3.908 -0.872 -1.748; H 4.343 -1.515 -1.137; H 4.565 -0.606 -2.436; O 1.593 -1.541 -2.888; H 1.667 -2.235 -3.559; H 2.513 -1.390 -2.528; O 1.302 1.268 -3.121; H 1.246 0.289 -3.143; H 1.848 1.453 -2.313; O 1.485 -6.752 2.507; H 2.402 -6.813 2.820; H 1.506 -7.151 1.623"}], "run_times": ["a search by a learned potential (OrbMol-v2, with a cheap continuum), with single points by B3LYP-D4 in C-PCM water in PySCF, 3 runs (3 to 16 atoms): 18 to 95 s each on 8 vCPUs (AMD EPYC, Intel Xeon).", "relaxation of the likeliest forms by B3LYP-D4 in C-PCM water, in PySCF, 3 runs (3 to 14 atoms): 17 to 305 s each on 4 vCPUs (AMD EPYC).", "a search by a learned potential (OrbMol-v2, with a cheap continuum), with single points and forces by B3LYP-D4 in C-PCM water in PySCF, 2 runs (13 to 24 atoms): 83 to 666 s each on 8 vCPUs (AMD EPYC, Intel Xeon).", "vibrations by B3LYP-D4 in C-PCM water, in PySCF, 5 runs (3 to 14 atoms): 5 to 315 s each on 4 vCPUs (AMD EPYC).", "def2-TZVPD single points in PySCF, in four functionals in SMD water, and in ωB97M-V also in C-PCM and a vacuum, 9 runs (3 to 24 atoms): 11 to 906 s each on 4 vCPUs (AMD EPYC, Intel Xeon).", "a search of outer waters by a learned potential (OrbMol-v2, with a cheap continuum), 9 runs (46 to 60 atoms): 643 to 1,257 s each on 32 vCPUs (AMD EPYC, Intel Xeon).", "relaxation with outer waters by B3LYP-D4 in C-PCM water, in PySCF, 9 runs (46 to 60 atoms): 387 to 1,344 s each on 16 vCPUs (AMD EPYC, Intel Xeon).", "def2-TZVPD single points in PySCF, in three functionals in SMD water, 7 runs (46 to 50 atoms): 637 to 1,025 s each on 16 vCPUs (AMD EPYC).", "vibrations with outer waters by B3LYP-D4 in C-PCM water, in PySCF, 13 runs (49 to 57 atoms): 1,097 to 2,225 s each on 32 vCPUs (AMD EPYC, Intel Xeon).", "relaxation of the likeliest forms by B3LYP-D4 in C-PCM water, in PySCF (24 atoms): 1,101 s on 8 vCPUs (AMD EPYC).", "vibrations by B3LYP-D4 in C-PCM water, in PySCF, 3 runs (18 to 24 atoms): 268 to 957 s each on 16 vCPUs (AMD EPYC).", "def2-TZVPD single points in PySCF, in three functionals in SMD water, 2 runs (57 to 60 atoms): 1,402 to 1,506 s each on 32 vCPUs (AMD EPYC, Intel Xeon)."]}